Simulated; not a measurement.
{"formula": "(H3O)Na3(UO2)2(SeO3)4·H2O", "space_group": "P-1", "property": "effective masses", "method": {"name": "r²SCAN+rVV10 without spin–orbit coupling or phonons, as the bare bands' conductivity masses, averaged over each edge's carriers at 300 K", "program": "The DFT code and BoltzTraP2 26.3.1"}, "notes": ["A carrier's mass is the harmonic mean over directions.", "The distance to the next band is the least at one k-point, among the states within 0.1 eV of the edge.", "A density-of-states mass gives the effective density of states at 300 K, and can lie under the conductivity mass where a band isn't parabolic.", "Values are capped at 50 mₑ. A heavier mass is only rough, and the interpolation's noise can make it far too light.", "In reality an actinide's 5f bands are much changed by spin–orbit coupling and by correlation, which are left out, so the figures for any edge that is made of them are only a rough guide.", "Coordinates of k are in the reciprocal axes of the conventional cell.", "The remaining notes are on the crystal's structure and ground state.", "Where empty 5f levels set the gap, that in r²SCAN+rVV10 can be far narrower than a hybrid functional's, and we haven't tested it against measurement.", "With spin–orbit coupling a gap in r²SCAN+rVV10 is usually too narrow, so it needn't be nearer the real one than the gap without."], "caution": "Some of these results are doubtful; see the notes after them.", "values": {"electron_mass_mₑ": "over 50", "electron_masses_by_direction_mₑ": {"at 10° from [1−10]": "over 50", "at 11° from [110]": "over 50", "normal to the ab plane": "over 50"}, "electron_mass_within_layers_mₑ": "over 50", "electron_density_of_states_mass_mₑ": 31, "effective_density_of_conduction_states_at_300_K_per_cm3": 4.4e+21, "conduction_bottom_at": "zone-boundary point k = (0.5, 0.5, 0)", "distance_to_the_next_conduction_band_eV": 0.0, "hole_mass_mₑ": 8.7, "hole_masses_by_direction_mₑ": {"at 18° from a": 5.2, "at 25° from the normal to the ac plane": 12, "at 22° from [10−1]": 14}, "hole_mass_within_layers_mₑ": 7.4, "hole_density_of_states_mass_mₑ": 7.2, "effective_density_of_valence_states_at_300_K_per_cm3": 4.8e+20, "valence_top_at": "near k = (0.16, −0.24, 0.31)", "distance_to_the_next_valence_band_eV": 0.0}, "structure": {"cell": {"a": 9.598, "b": 9.7, "c": 11.309, "alpha": 84.13, "beta": 65.2, "gamma": 63.03}, "sites": [["Na", "2i", 0.0992, 0.1235, 0.4779], ["Na", "2i", 0.2437, 0.427, 0.4796], ["Na", "2i", 0.3368, 0.7192, 0.4969], ["U", "2i", 0.165, 0.3443, 0.194], ["U", "2i", 0.3633, 0.8063, 0.8052], ["H", "2i", -0.0054, 0.325, 0.0264], ["H", "2i", 0.0446, 0.6997, 0.0969], ["H", "2i", 0.0855, 0.2771, 0.6715], ["H", "2i", 0.1521, 0.1844, 0.8988], ["H", "2i", 0.2759, 0.157, 0.6318], ["Se", "2i", 0.0547, 0.0043, 0.2355], ["Se", "2i", 0.2887, 0.6098, 0.2168], ["Se", "2i", 0.2967, 0.4575, 0.7678], ["Se", "2i", 0.4857, 0.941, 0.2005], ["O", "2i", 0.0221, 0.2472, 0.9587], ["O", "2i", 0.0418, 0.377, 0.3715], ["O", "2i", 0.0624, 0.9246, 0.6074], ["O", "2i", 0.072, 0.5446, 0.8472], ["O", "2i", 0.1119, 0.6218, 0.1977], ["O", "2i", 0.0946, 0.9363, 0.8273], ["O", "2i", 0.1462, 0.1274, 0.1714], ["O", "2i", 0.1959, 0.2238, 0.5949], ["O", "2i", 0.2058, 0.6714, 0.3736], ["O", "2i", 0.2875, 0.3222, 0.02], ["O", "2i", 0.3013, 0.8305, 0.9776], ["O", "2i", 0.3267, 0.587, 0.8332], ["O", "2i", 0.3259, 0.0812, 0.7942], ["O", "2i", 0.3424, 0.4929, 0.6126], ["O", "2i", 0.3629, 0.4108, 0.2277], ["O", "2i", 0.377, 0.8995, 0.344], ["O", "2i", 0.3942, 0.1435, 0.23], ["O", "2i", 0.4424, 0.7752, 0.629]], "relaxed_in": "r²SCAN+rVV10", "starting_structure": "a calculated one from the Materials Project"}, "ground_state": {"method": "r²SCAN+rVV10", "program": "dft", "energy_above_hull_meV_per_atom": 0, "magnetic_order": "none"}, "notes_on_the_results": {"notes": ["The conduction band comes within 0.02 eV of its bottom at a point near k = (0.16, −0.24, 0.31) too.", "Electrons, whose edge lies at the zone-boundary point k = (0.5, 0.5, 0): 10000 mₑ at 10° from [1−10], 25000 at 11° from [110] and over 100000 normal to the ab plane, with a harmonic mean of 21000. Within the layers the mass runs from 10000 mₑ at 10° from [1−10] to 25000 at 11° from [110], with a harmonic mean of 15000. Their band comes within 0.02 eV of that edge at a point near k = (0.16, −0.24, 0.31), where the gap counts as direct. Their density-of-states mass, with all bands and valleys, is 31.5 mₑ. Two bands meet at the edge, to within 5 meV.", "HSE06 puts the conduction bottom at zone-boundary point k = (0, 0.5, −0.5), so the electrons' masses may differ from these.", "HSE06 puts the valence top at zone-boundary point k = (0, 0.5, −0.5), so the holes' masses may differ from these.", "The remaining notes are on the crystal's structure and ground state.", "The ground state's band edges weren't searched for again with spin–orbit coupling, so its gap with that may be too wide."], "on_the_method": {"known_error": "We have no test on bands as narrow as its electrons' and holes', whose masses depend strongly on the functional, and whose real carriers often hop as small polarons."}}, "run_times": {"this_property": ["r²SCAN+rVV10 single point with band energies, 5 runs (64 atoms, 12 k-points): from 20 s (bands at 1 k-point) to 3.8 min (bands at 320 k-points) on 16 vCPUs (AMD EPYC), summing to 9.7 min.", "BoltzTraP2, band interpolation and Boltzmann transport (64 atoms, 23 bands, 264 irreducible k-points): 5 s on 4 vCPUs (Intel Xeon).", "Together these used 2.6 vCPU-hours."]}}